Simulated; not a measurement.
{"material": "amorphous SiO₂/largely crystalline HfO₂ with an oxide layer of 50% Sc and 50% Ta, at 10.9×10¹⁴ cations/cm²", "family": "thinner and thicker dipole layers between amorphous silica and largely crystalline hafnia", "design": {"dopant": "Ta", "codopant": "Sc", "share": 50, "cations": 12}, "added_cations_1e14_per_cm2": {"Sc": 5.44, "Ta": 5.44}, "method": "Learned potentials made this structure. NEP89 quenched the two films, and PET-MAD relaxed them, and then, with every mass set to 25 u, melted the middle of the stack at 5000 K, held it at 3200 K for 4.5 ps, cooled it to 1400 K in 9 ps and then to 100 K, and relaxed it. r²SCAN at 500 eV (PAW, Γ point, dipole correction) then relaxed it for up to 12 steps, towards 0.12 eV/Å. Atoms tagged 0 stayed where the potentials put them, and those tagged 2 moved as one body. The undoped stacks' and crystalline oxides' values were calculated beforehand in the DFT code, with the same PAW files. A threshold shift is the vacuum step of a blank, which is the same stack with a layer of HfO₂, less this stack's. The blank's layer has as many cations as this one. What HSE06 adds to the blank is taken from a blank with eight. No cell was tested for whether bonds still join the silica to the hafnia.", "check_against_measurements": "At this dose the method failed its check. With La, Al and Y, mean shifts from the blank were 0.37 V off, where predicting no shift gives 0.29, though the three came out in the measured order. From the stack with no layer, which wasn't the check's zero, they were 0.20 V off. The measured values were interpolated or scaled from other doses, and the other elements and quantities are unchecked at this one. Measured with Sc alone, in other stacks: −0.05 V for a whole film of its oxide, with fixed charge taken out (Adachi et al., ECS Transactions 11(4), 157, 2007). Measured with Ta alone, in other stacks: about +0.1 V from a cap of unknown dose (Sato et al., VLSI Symposium 2008).", "limits": "There is no silicon channel, gate metal or fixed charge, and the layer was put at the interface by hand. The potentials have no explicit long-range electrostatics. PET-MAD's energies favour large dipoles more than r²SCAN's do, so it probably exaggerates differences between layers. The slab's free faces can set its gap. The melt's height is fixed by an assumed volume for each oxide, which the added thickness mostly repeats.", "note": "This is one small glass. Its step scatters from glass to glass by 0.6 to 1.2 V, depending on the layer, so only the mean of many is a prediction. A state's shares are as the DFT code divides it among the atoms, and another division would give other shares.", "zero_of_the_shifts": "The blank only adds HfO₂ to HfO₂, which should shift nothing, yet its vacuum step lies 0.41 ± 0.05 V from that of the stack with no layer, for an unknown cause. So the zero of these shifts is unsure by about that much, and those from the blank were mostly more negative than the measured ones. This layer's mean shift is negative from the blank and positive from the stack with no layer, so the calculation doesn't show which way it moves a threshold.", "threshold_shift_of_all_cells_V": {"mean": -0.111, "standard_error": 0.075, "cells": 128, "mean_from_the_stack_with_no_layer": 0.299}, "r2SCAN": {"vacuum_step_hafnia_less_silica_eV": -1.159, "slab_gap_eV": 3.897, "highest_filled_state_shares": {"Si": 0.0, "O": 0.95, "Hf": 0.05, "Ta": 0.0, "Sc": 0.0}, "lowest_empty_state_shares": {"Si": 0.01, "O": 0.36, "Hf": 0.01, "Ta": 0.6, "Sc": 0.03}, "threshold_shift_V": -1.069, "largest_force_left_eV_per_angstrom": 0.673, "dopants": {"Sc": {"effective_coordination_number": 5.0, "oxygen_bond_angstrom": 2.083, "share_of_its_oxygens_on_Si": 0.23, "share_of_its_oxygens_on_Hf": 0.42}, "Ta": {"effective_coordination_number": 4.84, "oxygen_bond_angstrom": 1.933, "share_of_its_oxygens_on_Si": 0.12, "share_of_its_oxygens_on_Hf": 0.42}}, "Si_O_Si_bridges": 44, "oxygens_on_one_Si": 8, "O_O_bonds": 0}, "structure_from_the_learned_potentials": {"cell_angstrom": [10.5, 10.5, 31.0], "elements": "Si O O O O O O Si O Si O O Si O Si Si O O O O O O O Si O Si Si Si O Si O O Si O Si O O O Si Si O O O O O O Si Si O O O O O O Si Si O O O O O Si Si O O O O Si O Si O Si O Hf Hf O Hf Hf Hf O O Hf Hf O O Hf Hf O Hf O O O O O O O Hf O Hf Hf O O O Hf O O O O O O Hf O O Hf O O O Hf O O O Hf O O O Hf O Hf O O O O O O O Hf Hf O Hf Hf O O O O O O O Ta O Sc O O O Ta Sc O O O Ta O Ta O O O O O O Sc Sc O O O O O Ta Ta Sc Sc O O", "tags": "000101010101000101100110101010011100000101101001111000110010110010111110122221212221221211212122211112212211221111111222222112211121212112212111111111111111111111111111111111111111", "positions_angstrom": [[4.192, 7.309, 6.473], [10.113, 2.678, 7.149], [5.676, 0.878, 5.351], [9.207, 3.778, 12.343], [7.445, 2.252, 6.856], [3.656, 7.99, 12.893], [2.158, 2.069, 6.627], [5.049, 8.529, 12.186], [2.629, 6.923, 6.245], [9.731, 3.095, 13.752], [1.363, 6.406, 8.573], [2.667, 5.866, 10.762], [7.486, 5.762, 8.807], [6.693, 7.176, 8.694], [5.198, 10.013, 6.17], [8.568, 0.286, 9.981], [8.448, 8.192, 6.606], [7.785, 5.244, 10.401], [10.229, 8.562, 12.418], [10.499, 6.681, 6.206], [5.989, 3.708, 5.483], [3.834, 3.38, 10.028], [1.487, 8.417, 10.418], [3.377, 1.341, 7.423], [1.19, 6.669, 13.486], [1.363, 6.176, 6.946], [1.695, 1.516, 12.512], [5.959, 2.256, 6.233], [5.192, 10.135, 12.319], [1.162, 3.162, 7.309], [6.44, 9.789, 7.191], [6.947, 4.932, 13.101], [1.48, 6.775, 10.125], [1.634, 10.415, 12.204], [8.837, 1.728, 7.453], [5.156, 6.067, 6.113], [8.263, 9.516, 9.009], [6.666, 4.734, 7.853], [5.213, 7.354, 9.311], [10.419, 6.906, 12.482], [4.788, 8.552, 5.567], [7.496, 0.169, 13.564], [5.008, 5.805, 9.935], [4.737, 2.256, 7.333], [7.364, 0.548, 11.023], [1.644, 3.34, 8.864], [6.424, 5.077, 6.259], [6.491, 0.604, 12.406], [10.02, 10.433, 10.655], [5.823, 2.096, 12.689], [1.63, 2.209, 11.068], [8.926, 6.031, 8.124], [8.643, 1.626, 9.061], [3.774, 10.405, 6.839], [4.453, 2.943, 13.079], [8.157, 5.015, 12.016], [4.245, 7.67, 8.07], [7.83, 5.786, 5.758], [5.002, 8.331, 10.556], [1.404, 4.589, 6.622], [8.948, 6.302, 12.708], [0.632, 9.471, 11.35], [8.938, 6.659, 6.613], [8.978, 0.225, 6.841], [0.033, 4.133, 14.802], [2.813, 1.052, 8.92], [0.198, 6.328, 10.993], [2.54, 2.426, 9.788], [3.14, 1.971, 13.088], [3.951, 4.864, 10.723], [6.24, 7.777, 12.945], [8.029, 9.513, 7.399], [6.342, 4.505, 19.851], [9.584, 1.558, 25.223], [4.336, 9.392, 24.122], [0.838, 7.953, 25.646], [6.085, 1.557, 25.223], [0.652, 3.243, 20.261], [9.584, 6.808, 25.222], [4.245, 9.763, 21.951], [2.586, 8.275, 23.829], [7.834, 9.395, 24.125], [2.586, 6.804, 25.219], [4.468, 4.457, 21.798], [0.832, 5.512, 25.588], [0.835, 4.141, 24.12], [9.634, 5.855, 21.539], [7.83, 5.514, 25.595], [2.442, 0.565, 21.453], [0.795, 9.693, 21.973], [7.836, 2.707, 25.649], [9.664, 9.795, 19.935], [6.086, 3.027, 23.833], [8.525, 2.549, 14.635], [7.836, 7.956, 25.649], [4.334, 7.953, 25.648], [7.834, 4.144, 24.123], [2.442, 3.348, 16.318], [7.89, 8.371, 20.344], [5.874, 0.694, 21.557], [8.093, 9.567, 22.015], [2.585, 3.025, 23.828], [4.333, 2.704, 25.647], [4.294, 8.57, 20.173], [7.83, 0.265, 25.597], [9.573, 0.305, 23.638], [7.205, 6.752, 16.666], [2.264, 5.776, 15.862], [0.838, 2.703, 25.647], [2.581, 0.3, 23.637], [2.64, 5.86, 21.452], [10.065, 6.124, 16.824], [6.189, 9.694, 20.341], [4.404, 3.476, 19.893], [8.588, 7.705, 14.784], [7.8, 6.899, 21.778], [6.066, 2.015, 19.807], [0.836, 9.391, 24.121], [9.584, 8.279, 23.834], [6.08, 0.304, 23.637], [0.832, 0.262, 25.59], [4.335, 4.142, 24.12], [2.582, 5.55, 23.636], [4.095, 1.787, 21.276], [1.886, 1.738, 19.491], [6.085, 6.805, 25.222], [6.079, 5.554, 23.636], [6.084, 5.861, 21.51], [9.47, 1.89, 19.848], [0.926, 6.914, 21.792], [4.336, 0.262, 25.593], [0.452, 10.019, 14.704], [6.086, 8.278, 23.834], [7.512, 0.889, 18.142], [9.573, 5.554, 23.636], [7.86, 3.091, 20.406], [9.578, 0.531, 21.558], [9.585, 3.029, 23.834], [2.585, 1.555, 25.22], [9.219, 0.008, 18.086], [4.335, 5.511, 25.592], [9.629, 7.242, 20.065], [7.743, 1.632, 21.777], [0.756, 4.427, 21.96], [6.145, 7.134, 19.713], [0.408, 2.017, 13.36], [2.771, 0.496, 16.605], [0.769, 4.727, 16.402], [4.793, 9.734, 18.287], [6.201, 5.636, 18.115], [6.267, 4.247, 16.497], [0.654, 3.569, 17.955], [4.74, 3.375, 14.594], [2.107, 1.97, 17.613], [0.909, 8.325, 20.336], [8.774, 9.708, 16.206], [2.674, 7.21, 19.907], [4.055, 2.177, 18.231], [5.594, 0.86, 17.995], [5.78, 1.231, 16.21], [2.909, 7.073, 14.394], [7.767, 4.344, 22.006], [4.378, 4.936, 18.192], [0.771, 1.77, 21.734], [0.429, 0.884, 17.252], [2.504, 4.27, 20.1], [0.288, 8.711, 17.426], [6.771, 6.519, 14.314], [4.166, 4.551, 16.169], [4.583, 6.278, 14.889], [2.615, 8.463, 15.545], [8.172, 8.622, 18.286], [2.561, 9.702, 20.005], [4.238, 4.351, 12.251], [1.33, 9.767, 16.252], [8.826, 7.715, 16.705], [8.985, 9.621, 14.228], [6.623, 2.756, 15.218], [4.422, 7.036, 21.68], [9.447, 4.435, 20.058]]}, "structure_after_r2SCAN": {"cell_angstrom": [10.5, 10.5, 31.0], "elements": "Si O O O O O O Si O Si O O Si O Si Si O O O O O O O Si O Si Si Si O Si O O Si O Si O O O Si Si O O O O O O Si Si O O O O O O Si Si O O O O O Si Si O O O O Si O Si O Si O Hf Hf O Hf Hf Hf O O Hf Hf O O Hf Hf O Hf O O O O O O O Hf O Hf Hf O O O Hf O O O O O O Hf O O Hf O O O Hf O O O Hf O O O Hf O Hf O O O O O O O Hf Hf O Hf Hf O O O O O O O Ta O Sc O O O Ta Sc O O O Ta O Ta O O O O O O Sc Sc O O O O O Ta Ta Sc Sc O O", "tags": "000101010101000101100110101010011100000101101001111000110010110010111110122221212221221211212122211112212211221111111222222112211121212112212111111111111111111111111111111111111111", "positions_angstrom": [[4.192, 7.309, 6.473], [10.113, 2.678, 7.149], [5.676, 0.878, 5.351], [9.018, 3.703, 12.241], [7.445, 2.252, 6.856], [3.628, 8.061, 12.792], [2.158, 2.069, 6.627], [5.021, 8.61, 12.118], [2.629, 6.923, 6.245], [9.63, 3.102, 13.638], [1.363, 6.406, 8.573], [2.644, 5.904, 10.766], [7.486, 5.762, 8.807], [6.693, 7.176, 8.694], [5.198, 10.013, 6.17], [8.56, 0.289, 9.961], [8.448, 8.192, 6.606], [7.767, 5.256, 10.362], [10.122, 8.585, 12.275], [10.499, 6.681, 6.206], [5.989, 3.708, 5.483], [3.823, 3.417, 10.033], [1.467, 8.432, 10.378], [3.377, 1.341, 7.423], [1.138, 6.803, 13.408], [1.363, 6.176, 6.946], [1.655, 1.533, 12.489], [5.959, 2.256, 6.233], [5.106, 10.21, 12.263], [1.162, 3.162, 7.309], [6.44, 9.789, 7.191], [6.826, 5.05, 12.978], [1.461, 6.79, 10.114], [1.626, 10.435, 12.133], [8.837, 1.728, 7.453], [5.156, 6.067, 6.113], [8.263, 9.516, 9.009], [6.666, 4.734, 7.853], [5.213, 7.354, 9.311], [10.358, 6.938, 12.414], [4.788, 8.552, 5.567], [7.366, 0.406, 13.515], [4.994, 5.83, 9.974], [4.737, 2.256, 7.333], [7.34, 0.488, 10.971], [1.644, 3.34, 8.864], [6.424, 5.077, 6.259], [6.388, 0.7, 12.28], [10.024, 10.489, 10.62], [5.676, 2.173, 12.263], [1.618, 2.24, 11.053], [8.926, 6.031, 8.124], [8.643, 1.626, 9.061], [3.774, 10.405, 6.839], [4.436, 2.931, 13.012], [8.074, 5.024, 11.968], [4.245, 7.67, 8.07], [7.83, 5.786, 5.758], [5.011, 8.394, 10.498], [1.404, 4.589, 6.622], [8.928, 6.264, 12.688], [0.619, 9.497, 11.289], [8.938, 6.659, 6.613], [8.978, 0.225, 6.841], [-0.076, 4.295, 14.466], [2.813, 1.052, 8.92], [0.157, 6.337, 10.942], [2.549, 2.437, 9.786], [3.068, 2.011, 13.118], [3.919, 4.892, 10.752], [6.237, 7.9, 12.877], [8.029, 9.513, 7.399], [6.023, 4.906, 19.432], [9.234, 1.926, 24.679], [3.987, 9.76, 23.578], [0.488, 8.321, 25.102], [5.735, 1.924, 24.679], [0.353, 3.563, 19.76], [9.234, 7.176, 24.678], [4.057, 10.039, 21.315], [2.236, 8.643, 23.285], [7.484, 9.762, 23.581], [2.236, 7.172, 24.675], [4.138, 4.763, 21.305], [0.482, 5.88, 25.044], [0.486, 4.509, 23.576], [9.224, 6.196, 20.961], [7.48, 5.882, 25.051], [2.112, 0.892, 20.918], [0.422, 10.044, 21.433], [7.486, 3.075, 25.105], [9.254, 10.126, 19.454], [5.736, 3.395, 23.29], [8.525, 2.588, 14.661], [7.487, 8.324, 25.106], [3.985, 8.321, 25.104], [7.484, 4.512, 23.579], [2.236, 3.428, 15.892], [7.491, 8.755, 19.788], [5.664, 1.018, 21.012], [7.524, 9.995, 21.459], [2.236, 3.392, 23.284], [3.983, 3.072, 25.104], [3.82, 8.773, 19.63], [7.481, 0.633, 25.054], [9.224, 0.673, 23.094], [7.162, 6.917, 16.456], [2.203, 5.862, 15.648], [0.488, 3.071, 25.103], [2.231, 0.668, 23.093], [2.216, 6.173, 20.927], [9.941, 6.33, 16.48], [6.11, 10.4, 19.418], [4.107, 3.762, 19.47], [8.508, 7.924, 14.62], [7.445, 7.294, 21.26], [5.788, 2.412, 19.362], [0.486, 9.759, 23.577], [9.234, 8.647, 23.29], [5.731, 0.672, 23.094], [0.482, 0.63, 25.046], [3.985, 4.51, 23.577], [2.232, 5.918, 23.092], [3.812, 2.062, 20.808], [1.676, 2.062, 19.111], [5.736, 7.173, 24.678], [5.73, 5.921, 23.092], [5.72, 6.248, 21.033], [9.149, 2.176, 19.292], [0.491, 7.269, 21.126], [3.986, 0.63, 25.049], [0.434, 9.971, 14.407], [5.736, 8.646, 23.29], [7.243, 1.655, 17.348], [9.223, 5.922, 23.093], [7.545, 3.454, 19.869], [9.262, 0.89, 21.044], [9.235, 3.397, 23.29], [2.236, 1.923, 24.676], [8.826, 0.536, 17.665], [3.985, 5.879, 25.048], [9.125, 7.532, 19.372], [7.481, 2.054, 21.289], [0.403, 4.798, 21.429], [5.729, 7.588, 19.274], [0.299, 1.998, 13.273], [2.512, 0.62, 16.227], [0.607, 4.934, 16.064], [4.276, 9.794, 17.876], [5.879, 5.92, 17.697], [6.15, 4.355, 16.417], [0.414, 3.73, 17.539], [4.902, 3.229, 14.519], [1.88, 2.114, 17.196], [0.489, 8.658, 19.645], [8.88, 9.992, 15.896], [2.293, 7.484, 19.322], [3.817, 2.267, 17.814], [5.24, 0.883, 17.714], [5.438, 0.978, 15.92], [2.861, 7.21, 14.314], [7.479, 4.739, 21.469], [4.064, 5.088, 17.797], [0.426, 2.116, 21.236], [0.226, 1.003, 16.98], [2.17, 4.582, 19.626], [0.132, 8.756, 17.311], [6.72, 6.592, 14.211], [4.052, 4.54, 15.841], [4.539, 6.362, 14.797], [2.528, 8.558, 15.5], [7.742, 9.156, 17.75], [2.132, 9.994, 19.494], [4.114, 4.39, 12.297], [1.121, 9.834, 16.048], [8.738, 7.99, 16.508], [8.914, 9.779, 13.938], [6.698, 2.594, 15.541], [3.983, 7.305, 21.189], [9.146, 4.748, 19.503]]}, "run_times": ["melt and quench of 2 cells with the learned potential PET-MAD, 64 runs (180 atoms): 2,666 to 7,675 s each on 4 vCPUs (AMD EPYC, Intel Xeon).", "r²SCAN relaxation, 128 runs (180 atoms): 144 to 955 s each on 16 vCPUs (AMD EPYC, Intel Xeon).", "HSE06 single point, 4 runs (180 atoms): 532 to 933 s each on 16 vCPUs (AMD EPYC)."]}